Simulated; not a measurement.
{"formula": "SrBi2O6", "space_group": "P-31m", "property": "point defect", "of": {"defect": "interstitial O"}, "method": {"name": "r²SCAN supercell at one k-point, searched from several starting structures in PBEsol, relaxed in VASP, given its energies by single points in our DFT code, corrected for its size, and set against HSE06's band edges", "program": "VASP 6.6.1 for the supercells' structures, with our DFT code for their energies, our DFT code for the band edges and the permittivity, and pydefect 0.10.1 for the correction", "known_error": "This sort of defect wasn't checked systematically, but donors' levels deeper than 0.1 eV were 0.4 eV from measured ones on average, and anion vacancies' 0.6 eV; formation energies were 0.5 eV off for Schottky and Frenkel pairs, nearly all in halides, and a like calculation of neutral oxygen vacancies was 0.8 eV off. All those tests but the oxygen vacancies' had VASP's energies for the supercells, and not our DFT code's. The cells weren't relaxed again in our DFT code, which would usually change the energies only slightly. A capture's relaxation and emission peak are more sensitive to that."}, "notes": ["Charges from +4 to −2 were calculated, in a supercell of 54 atoms whose images lie 9.6 Å apart. There, at one mean-value k-point, away from Γ, VASP relaxed 23 defect structures with PBEsol, and then, with r²SCAN, the best at each charge that the defect held. A relaxation stops, often at its first step in the second functional, once it is predicted to gain under 4 meV more in the first or 8 meV in the second, and that gain is counted. One that runs out of steps may have up to 50 meV left. The size correction (after Kumagai and Oba) uses a static permittivity of 7.7 to 12.4 by axis.", "The remaining notes are on the crystal's structure and ground state.", "The gap in r²SCAN is typically 20 to 30% too narrow, by our tests."], "caution": "Some of these results are doubtful; see the notes after them.", "values": {"host_band_gap_eV": 2.77, "stable_charges": [3, 2, 1, 0], "transition_levels": [{"charges": "+3/+2", "above_valence_band_eV": 0.92, "below_conduction_band_eV": 1.85}, {"charges": "+2/+1", "above_valence_band_eV": 0.95, "below_conduction_band_eV": 1.82}, {"charges": "+1/0", "above_valence_band_eV": 1.89, "below_conduction_band_eV": 0.88}], "formation_energy_with_fermi_level_at_valence_band_top_eV": {"+3": -2.47, "+2": -1.56, "+1": -0.6, "0": 1.29, "-1": 5.04}, "formation_energy_with_fermi_level_in_mid_gap_eV": 0.78, "growth_for_these_energies": {"chemical_potentials_from_elements_at_0_K_eV": {"O": 0.0}, "in_equilibrium_with": ["the phases into which the crystal would decompose, in its place", "solid BiO₂ from the Materials Project", "solid Sr₂Bi₂O₇ (structure by analogy)"]}, "unpaired_electrons": {"+3": 1, "+2": 0, "+1": 1, "0": 0}, "capture_of_a_carrier": {"charge_before": 2, "captures": "electron", "zero_phonon_line_eV": 1.81, "relaxation_energy_eV": null, "mean_phonon_energy_meV": null, "huang_rhys_factor": null, "classical_barrier_to_nonradiative_capture_eV": null, "emission_peak_if_radiative_eV": null, "emission_width_at_300_K_eV": null}}, "structure": {"cell": {"a": 5.571, "c": 5.369}, "sites": [["Sr", "1a", 0, 0, 0], ["Bi", "2d", "1/3", "2/3", 0.5], ["O", "6k", 0.3706, 0, 0.2831]], "relaxed_in": "r²SCAN", "starting_structure": "a measured one from the Crystallography Open Database"}, "ground_state": {"method": "r²SCAN", "program": "our DFT code", "energy_above_hull_meV_per_atom": 21, "magnetic_order": "none"}, "notes_on_the_results": {"notes": ["Aligned by the mean electrostatic potential, HSE06's valence-band top lies 0.83 eV below r²SCAN's, and its conduction-band bottom 0.21 eV above r²SCAN's, whose gap is 1.73 eV with the supercell's settings. These values leave out spin–orbit coupling, which widens the ground state's gap by 0.04 eV. Unless it is said below, a deep level stays put while those edges move, so its depth changes by that edge's shift.", "The formation energies and levels are from single points in our DFT code with r²SCAN, at the same k-point, on the structures that VASP relaxed: the perfect cell's and the defect's at charges of +4, +3, +2, +1, 0, −1 and −2. The elements' energies are our DFT code's too, as the chemical potentials are. The structures, the spins, the orbitals that decide which states count and the relaxation that follows a capture are VASP's. So are r²SCAN's own gap and band edges above, and the energy by which the perfect crystal traps a carrier, which therefore compares only roughly with the energies here.", "At a charge of 0, it has 1 O at 1.44 Å. At a charge of +1, with one unpaired electron and 89% of the atoms' spin on two O, it has 1 O at 1.34 Å, and one O atom has moved 0.7 Å away from it. At a charge of +2, it has 2 O at 1.46 Å. At a charge of +3, with one unpaired electron and 89% of the atoms' spin on three O, it has 2 O at 1.36 Å.", "By these energies the crystal can't form from O₂ at 1000 K and 1 bar (−1.10 eV for O), so, of the growths that its competing phases allow, the one that needs the least of that gas is taken, whether or not it is the best. These energies put the crystal 20 meV per atom above its competing phases of other formulas, which is within the functional's error, so it is taken as level with them, which narrows the chemical potentials' range or fixes them.", "At a charge of +2 the defect can capture an electron from the conduction-band bottom, which frees 1.81 eV. The energy that the atoms then give to phonons is uncertain, since before they move the captured carrier may lie partly in a band, so it isn't given, and nor is what follows from it. Any error in HSE06's gap passes into these energies.", "These numbers aren't settled, and are only for information. With the Fermi level at the valence-band top, the formation energy came out at −2.45 eV at a charge of +4.", "With the Fermi level at the valence-band top, the formation energy is 8.20 eV at a charge of −2. By these runs that charge is never stable, and in a larger cell the defect may not keep it.", "With the Fermi level less than 0.82 eV above the valence-band top its energy is below zero, so it would form until it had pushed the Fermi level back.", "By this method, the last hole at a charge of +3 is bound hardly more deeply, if at all, than one that traps itself in the perfect crystal, which gains 0.58 eV with its self-interaction avoided. So it may belong or pass to the host, and that charge may not be stable. The charge +2 is stable by only 0.02 eV, which is within this method's error, so it may not be stable at all. Each charge's spin was chosen in PBEsol, at a k-point that splits degenerate levels, so a higher one may be the true one. Only its likeliest places were calculated, so a lower one may have been missed. Only the nearest neighbours are listed, so longer bonds may be left out. In such a compound of Bi, HSE06's gap may be too wide as well as too narrow, and the levels' depths err with it. The edges' error also passes into the formation energies of charged states, and of those with a shallow or localised carrier.", "The remaining notes are on the crystal's structure and ground state.", "Learned potentials relaxed some other structures of this formula and put them higher, and DFT didn't calculate them, so one may still be lower."]}, "run_times": {"this_property": ["Our DFT code, r²SCAN single point, 9 runs: from 3 s (9 atoms, 80 k-points) to 47 s (55 atoms, 1 k-point, spin-polarised, charged cell) on 4 vCPUs, summing to 4.5 min.", "Our DFT code, HSE06 single point with band energies (9 atoms, 80 k-points, bands at 1 k-point): 21 s on 16 vCPUs (AMD EPYC).", "Our DFT code, r²SCAN single point with band energies (9 atoms, 150 k-points, bands at 4 k-points): 7 s on 4 vCPUs (AMD EPYC).", "Our DFT code, r²SCAN DFPT Γ-point phonons, permittivity and Born charges with their ground state (9 atoms, 5×5×5 k-mesh, further k-points of its own for the field's response): 19 s on 16 vCPUs (AMD EPYC).", "pydefect, finite-size charge corrections, 26 runs: 1 to 3 s each on 4 vCPUs, summing to 59 s.", "Its runs, timed or not, include those on the perfect crystal, and any on an element, but not those behind its hull of competing phases."]}}